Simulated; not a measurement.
{"formula": "Ca2HfO4", "space_group": "Pbam", "property": "point defect", "of": {"defect": "interstitial H"}, "method": {"name": "r²SCAN supercell at one k-point, searched from several starting structures in PBEsol, corrected for its size, and set against HSE06's band edges", "program": "VASP 6.6.1, with our DFT code for the band edges and the permittivity, and pydefect 0.10.1 for the correction", "known_error": "Hydrogen's levels were 0.07 eV from measured ones on average in eight semiconductors, though in wide gaps it came out deep where a shallow state is also seen; formation energies were 0.5 eV off for Schottky and Frenkel pairs, nearly all in halides, and a like calculation of neutral oxygen vacancies was 0.8 eV off."}, "notes": ["Charges from +1 to −1 were calculated, in a supercell of 84 atoms whose images lie 11.3 Å apart. There, at one mean-value k-point, away from Γ, VASP relaxed twelve defect structures with PBEsol, and then, with r²SCAN, the best at each charge that the defect held. A relaxation stops, often at its first step in the second functional, once it is predicted to gain under 4 meV more in the first or 8 meV in the second, and that gain is counted. One that runs out of steps may have up to 50 meV left. The size correction (after Kumagai and Oba) uses a static permittivity of 12 to 23 by axis.", "Only its likeliest places were calculated, so a lower one may have been missed. Only the nearest neighbours are listed, so longer bonds may be left out. HSE06 often makes so wide a gap too narrow, by a few tenths of an eV or, in the widest, by over 2 eV, so levels may lie further from one edge or both than is given, and one just inside the true gap may be missed. The edges' error also passes into the formation energies of charged states, and of those with a shallow or localised carrier.", "The remaining notes are on the crystal's structure and ground state.", "The gap in r²SCAN is typically 20 to 30% too narrow, by our tests."], "caution": "Some of these results are doubtful; see the notes after them.", "structure": {"cell": {"a": 5.709, "b": 9.847, "c": 3.263}, "sites": [["Ca", "4g", 0.0668, 0.3195, 0], ["Hf", "2b", 0, 0, 0.5], ["O", "4g", 0.2278, 0.0444, 0], ["O", "4h", 0.1378, 0.8065, 0.5]], "relaxed_in": "r²SCAN", "starting_structure": "a calculated one from the Materials Project"}, "values": {"host_band_gap_eV": 5.47, "stable_charges": [1, -1], "transition_levels": [{"charges": "+1/-1", "above_valence_band_eV": 3.46, "below_conduction_band_eV": 2.0}], "formation_energy_with_fermi_level_at_valence_band_top_eV": {"+1": -1.65, "-1": 5.28}, "formation_energy_with_fermi_level_in_mid_gap_eV": 1.08, "growth_for_these_energies": {"favours_the_defect": "most", "chemical_potentials_from_elements_at_0_K_eV": {"H": -0.71}, "in_equilibrium_with": ["H₂ gas at 1000 K and 1 bar"]}}, "ground_state": {"method": "r²SCAN", "program": "our DFT code", "energy_above_hull_meV_per_atom": 3, "magnetic_order": "none"}, "notes_on_the_results": {"notes": ["Aligned by the mean electrostatic potential, HSE06's valence-band top lies 0.73 eV below r²SCAN's, and its conduction-band bottom 0.34 eV above r²SCAN's, whose gap is 4.40 eV with the supercell's settings. These values leave out spin–orbit coupling, which hardly changes the ground state's gap. Unless it is said below, a deep level stays put while those edges move, so its depth changes by that edge's shift.", "The level (+1/−1) takes more than one electron at once (negative U), and there the charge 0 lies 1.08 eV higher with its electron self-trapped (and its self-interaction taken out).", "At a charge of +1, it has 1 O at 0.97 Å. At a charge of −1, it has 1 Hf at 2.23 Å, 5 O at 2.29 to 2.65 Å and 4 Ca at 2.34 to 2.43 Å.", "These further numbers aren't settled. The distortion that traps the electron costs 3.93 eV, so that its light would peak at 0.62 eV.", "With the Fermi level at the valence-band top, the formation energy is 2.90 eV at a charge of 0. By these runs that charge is never stable.", "H₂ is taken as no richer than at 1000 K and 1 bar, and all else is at 0 K. Steam and hydrogen's other gaseous compounds are counted only as solids at 0 K, so in a crystal that hydrogen reduces easily the true formation energy is higher. With the Fermi level less than 1.65 eV above the valence-band top, or less than 0.19 eV below the conduction-band bottom, its energy is below zero, so it would form until it had pushed the Fermi level back.", "The remaining notes are on the crystal's structure and ground state.", "Learned potentials relaxed some other structures of this formula and put them higher, and DFT didn't calculate them, so one may still be lower."]}, "run_times": {"this_property": ["Our DFT code, r²SCAN single point (14 atoms, 60 k-points): 6 s on 4 vCPUs (AMD EPYC).", "Our DFT code, HSE06 single point with band energies (14 atoms, 30 k-points, bands at 2 k-points): 39 s on 16 vCPUs (AMD EPYC).", "Our DFT code, r²SCAN single point with band energies (14 atoms, 135 k-points, bands at 4 k-points): 11 s on 4 vCPUs (AMD EPYC).", "Our DFT code, r²SCAN DFPT Γ-point phonons, permittivity and Born charges with their ground state (14 atoms, 60 k-points, further k-points of its own for the field's response): 1.9 min on 4 vCPUs (Intel Xeon 6975P-C).", "pydefect, finite-size charge corrections, 15 runs: 2 to 3 s each on 4 vCPUs, summing to 33 s.", "Its runs, timed or not, include those on the perfect crystal, and any on an element, but not those behind its hull of competing phases."]}}